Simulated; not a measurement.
{"step": "HF* → F* + H*", "covered_by": "F*, 10 in the cell, or 10.3 a nm²", "face": "CsCl-type RuSi(110)", "about": "Part of a network of reactions for the thermal atomic layer deposition of RuSi on itself. The slab was cut from the crystal at rev-vdW-DF2's lattice (a = 2.931 Å), and is 6.3 Å thick, with its lowest 50% of atoms held and Ru and Si outermost. In rev-vdW-DF2 it had the lowest surface energy of 8 endings of 5 low-index faces that aren't polar, each in its smallest cell, at chemical potentials midway between those of the film's equilibria with its two neighbouring solids. In rev-vdW-DF2's tests of this slab with Cl, CO and an adatom, a finer k-mesh than the energies' moved an energy of adsorption by up to 0.03 eV (1.5%), a wider cell (where the site was the same) by 0.02 eV (1.1%), and more held layers by 0.04 eV (2.2%), where the percentages are of those energies' mean size. The film is taken to be this form of the crystal, though it may grow in another, or be amorphous.", "method": "Plane-wave PAW DFT in our DFT code. rev-vdW-DF2 made the structures and vibrations, from starts that learned potentials proposed, and r²SCAN+rVV10, optB88-vdW and RPBE are single points on those structures. optB88-vdW is close kin to rev-vdW-DF2, so their agreement shows little. RPBE has no dispersion, so it binds large fragments too weakly, to the slab and to each other. A star marks what is adsorbed. Energies are electronic, with no zero-point energy unless they say so. PET-MAD ran with D3 dispersion. The slab is Ru32Si32, with its lowest 32 atoms held, in a cell of 0.97 nm² by 22.5 Å, with a dipole correction. Its k-mesh is 2×2 shifted for structures and 3×3 for energies, which are extrapolated from a Gaussian smearing of 0.2 eV. Each energy had a search for lower electronic states. rev-vdW-DF2's also tested for a magnet, and the other methods have spin only where it found one. In a bond or a structure the slab's atoms are marked (s) and the layer's (l), and z is from the slab's highest atom under the layer alone. Atoms count as bonded within 1.22 times the sum of their covalent radii plus 0.1 Å, and hollows of different stacking aren't told apart. Wavenumbers are with the slab held still, so by the reduced mass the stretch of a bond to one of its atoms is too low, by up to about half where that atom is much the lighter. The layer is held still too, so the stretch of a heavy atom's bond to one of its light atoms can be several times too low. The layer's copies are spectators, and whatever the equation names is added to them. Every structure has that same count, which stay whole on the slab but are arranged anew, and its energy is taken against the layer alone, as its own search arranged it, which needn't be the lowest way. What is added can squeeze the spectators into the rest of a small cell, which can cost more than on a wide face at this coverage. Only a metal atom that is added, bare or in a complex, may bond to spectators, and not if one of its ligands is their like. Any other bond to one counts as another species, and so as another step. Whether such a layer would form, or last at a process's temperature, isn't tested here. Each reactant and product is at its lowest found, in a cell of its own with the whole layer.", "the_layer_alone_in_rev-vdW-DF2": {"copies_by_their_bonds": {"F to 1 Si": 10}, "it_rebuilds_the_face": "It moves atoms of the slab by up to about 1.8 Å."}, "search": "The learned potential PET-MAD began 18 scans and 40 guesses with the bonds half made, tried tops in 96 further arrangements of the spectators, and refined the lowest. DFT tried 2 of its lowest paths, and a lower one may exist. Moves between sites, of the spectators too, are taken to be faster than the step.", "known_errors": ["Against 15 barriers of small molecules on Ru, Rh, Ir and NiAl, derived from measurements (three are those of functionals that match molecular beams, one of them RPBE), the mean absolute error was 0.41 eV (46% of the mean size) in rev-vdW-DF2, 0.50 (55%) in r²SCAN+rVV10, 0.35 (39%) in optB88-vdW and 0.16 (18%) in RPBE. On average rev-vdW-DF2 put the 7 from the gas 0.56 eV (77%) too low, the 5 splittings on the surface 0.29 eV (31%) too low and the 3 recombinations 0.28 eV (22%) too high. In rev-vdW-DF2, 29 differences between them of over 0.2 eV (0.87 on average) were 58% off, and 86% had the right sign. So rev-vdW-DF2 missed our pass mark (0.2 eV and 25%, with differences under 50% off and 85% right in sign). RPBE met it. Trends between faces are barely tested. No measured case had a halogen, a precursor or a large ligand, or was on Mo or a silicide.", "That check is of clean faces. Among spectators only two values were checked, water's binding among O on Ru and CO's barrier to burning among O on Rh (with 0.44 of a layer, against the measured 0.5), and the mean absolute error was 0.18 eV (20% of the mean size) in rev-vdW-DF2, 0.33 (37%) in r²SCAN+rVV10, 0.18 (21%) in optB88-vdW and 0.27 (30%) in RPBE. These are too few for a pass.", "A lower arrangement may exist. A fragment that is no step's reactant has seldom had such a start.", "Of 161 random states and tops on covered faces, a search twice as long from another seed found one lower by over 0.1 eV for 29 (18%), by 1.12 eV at most, and only a higher one for 25. It found one for 1 of the 2 that had none.", "In 14 random cases with no spin in the narrower cells, VASP's r²SCAN+rVV10 gave the saddles' heights over their two ends within 0.008 eV of this program's on average (1.0% of their mean size), and 0.04 eV at worst."], "outcome": "The top is a saddle that was converged on DFT's forces, with a negative curvature along its mode. DFT relaxations from its two sides gave the structures before and after it. Those could stop at 0.05 eV/Å, so either may be a shelf and no true minimum.", "top_above_the_free_molecule_eV": {"covered": {"rev-vdW-DF2": 0.36, "r²SCAN+rVV10": 0.21, "optB88-vdW": 0.39, "RPBE": 0.96, "range": "0.75 eV, 156% of their mean size (0.18 eV without RPBE)", "signs": "agree"}, "clean": {"rev-vdW-DF2": 0.39, "r²SCAN+rVV10": 0.46, "optB88-vdW": 0.35, "RPBE": 0.72}}, "top_above_the_products_eV": {"covered": {"rev-vdW-DF2": 1.44, "r²SCAN+rVV10": 1.46, "optB88-vdW": 1.63, "RPBE": 1.56, "range": "0.19 eV, 12% of their mean size (0.19 eV without RPBE)"}, "clean": {"rev-vdW-DF2": 1.42, "r²SCAN+rVV10": 1.57, "optB88-vdW": 1.55, "RPBE": 1.44}}, "rise_of_the_top_from_the_clean_face_eV": {"rev-vdW-DF2": -0.03, "r²SCAN+rVV10": -0.25, "optB88-vdW": 0.03, "RPBE": 0.24, "range": "0.49 eV, 356% of their mean size (0.28 eV without RPBE)", "signs": "differ, but only by RPBE's"}, "rates": {"about": "By transition-state theory, at kT/h over the highest in free energy of the top and the two sides, with no tunnelling, diffusion or count of equivalent paths. Where two fragments meet, a constant is per site, and is to be multiplied by both coverages. The adsorbate's atoms vibrate harmonically on a rigid slab, with imaginary modes and those under 50 cm⁻¹ raised to that, which understates the entropy of what is loosely bound. They leave out the layer's own vibrations and the entropy of its arrangements. The reactants apart have no energy here, so no rise to them is counted.", "°C": [200, 300, 400], "backward": {"rev-vdW-DF2_zero_point_change_to_the_top_eV": -0.09, "rev-vdW-DF2_prefactor_over_the_top_at_300_°C_per_s": "6.5e+12", "log10_rate_constant_per_s": {"rev-vdW-DF2": [-1.7, 0.9, 2.7], "r²SCAN+rVV10": [-1.8, 0.8, 2.6], "optB88-vdW": [-3.6, -0.7, 1.3], "RPBE": [-2.9, -0.1, 1.9], "range": [1.9, 1.6, 1.4], "range_without_RPBE": [1.9, 1.6, 1.4]}}}, "in_rev-vdW-DF2": {"apart": {"F*": "F to 1 Si", "H*": "H to 1 Ru and 1 Si"}, "along_the_path": {"before": {"eV_against_the_top_on_the_structures_mesh": -0.86, "parting_F1–H2_Å": 0.97, "bonded": "F to 1 Ru"}, "top": {"eV_against_the_top_on_the_structures_mesh": 0.0, "parting_F1–H2_Å": 1.34, "bonded": "F to 1 Ru; H to 1 Ru"}, "after": {"eV_against_the_top_on_the_structures_mesh": -0.56, "parting_F1–H2_Å": 2.66, "bonded": "F to 1 Ru; H to 1 Ru and 1 Si"}}, "at_the_top": {"bonds_to_the_slab_Å": {"F1–Ru(s)": [2.12], "H2–Ru(s)": [1.86]}, "bader_charge_e": -0.34, "bader_charges_e": {"F1": -0.6, "H2": 0.25}, "work_function_eV": {"the_layer_alone": 6.94, "with_it": 7.1}, "wavenumbers_cm-1": "1025i 189 238 416 826 980", "to_the_nearest_spectators_Å": ["F1–F(l) 2.65", "F1–F(l) 2.70", "F1–F(l) 2.88"], "structure_Å": "F1 0.00 0.00 0.59; H2 0.56 1.12 0.12; Ru(s) -0.45 -0.35 -1.45; Ru(s) 0.93 2.13 -1.40; F(l) -1.56 2.12 0.88; F(l) 2.69 -0.20 0.36; F(l) -0.17 -2.88 0.60"}}, "notes": ["In rev-vdW-DF2 the reactant's state has a rearranged layer and slab, which by themselves lie 0.89 eV below those against which the top is taken. The path wasn't joined to it, so no energy or rate is taken from that state."], "doubts": ["Some of these results are doubtful; see the notes after them."], "notes_on_the_results": {"doubts": ["F*, with the layer, moves an atom of the slab by about 2.17 Å, so it doesn't simply lie on the face as that was cut.", "In rev-vdW-DF2 2 of 5 starts of F* didn't stay as they were. The lowest of those moved an atom of the surface by 2.4 Å, 0.39 eV above the given state.", "H*, with the layer, moves an atom of the slab by about 2.11 Å, so it doesn't simply lie on the face as that was cut.", "In rev-vdW-DF2 1 of 5 starts of H* didn't stay as they were. The lowest of those moved an atom of the surface by 2.5 Å, 0.04 eV above the given state.", "The top, with the layer, moves an atom of the slab by about 2.08 Å, so it doesn't simply lie on the face as that was cut.", "The layer itself may not last. In rev-vdW-DF2 a structure of it in which one of the slab's atoms left its site lay 0.87 eV lower, and was set aside."]}, "run_times": ["a search for a fragment's layers with the learned potential PET-MAD (84 atoms): 1,757 s on 16 vCPUs (AMD EPYC).", "anneals by molecular dynamics, and relaxations with a learned potential, and not DFT (74 atoms): 110 s on one shared H100.", "relaxations with a learned potential, and not DFT (74 atoms): 2 s on one shared H100.", "rev-vdW-DF2 relaxation of a slab in our DFT code, 5 runs (74 atoms): 67 to 84 s each on 16 vCPUs (AMD EPYC, Intel Xeon).", "rev-vdW-DF2 single point on a slab in our DFT code, with a search for lower electronic states, 5 runs (74 to 76 atoms): 16 to 305 s each on 16 vCPUs (AMD EPYC, Intel Xeon).", "a search for a fragment's poses with the learned potential PET-MAD (66 atoms): 82 s on 16 vCPUs (AMD EPYC).", "a search for a step's saddles with the learned potential PET-MAD, 2 runs (66 to 76 atoms): 486 to 2,079 s each on 16 vCPUs (Intel Xeon).", "a search for a fragment's poses among spectators with the learned potential PET-MAD (76 atoms): 516 s on 16 vCPUs (AMD EPYC).", "rev-vdW-DF2 search for a saddle and its ends in our DFT code, with the learned potential PET-MAD choosing the steps (76 atoms): 1,750 s on 16 vCPUs (AMD EPYC).", "r²SCAN+rVV10 single point on a slab in our DFT code, with a search for lower electronic states, 3 runs (74 to 76 atoms): 125 to 156 s each on 16 vCPUs (AMD EPYC, Intel Xeon).", "optB88-vdW single point on a slab in our DFT code, with a search for lower electronic states, 3 runs (74 to 76 atoms): 35 to 77 s each on 16 vCPUs (AMD EPYC, Intel Xeon).", "RPBE single point on a slab in our DFT code, with a search for lower electronic states, 3 runs (74 to 76 atoms): 25 to 80 s each on 16 vCPUs (AMD EPYC, Intel Xeon).", "rev-vdW-DF2 force constants of an adsorbate by finite differences in our DFT code (76 atoms): 213 s on 16 vCPUs (AMD EPYC)."]}